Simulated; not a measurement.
{"formula": "Sc6C3S", "space_group": "P2_1/m", "property": "plasma frequency and Fermi velocity", "method": {"name": "r²SCAN", "program": "The DFT code and BoltzTraP2 26.3.1", "known_error": "In our tests on 28 metals, its plasma frequencies missed the measured ones by 13% in the median and were mostly too high, most of all in the magnets Fe and FeSn, at 1.7 and 2.6 times the measured."}, "notes": ["BoltzTraP2 interpolated the bands from 476 irreducible k-points. The sums over the Fermi surface are at 300 K, without spin–orbit coupling. The plasma frequency is Drude's, unscreened. All electrons are taken to have one mean free path λ, which isn't calculated. Correlations that make electrons heavier are left out.", "These are the figures of the magnetic order that is given, and can change much with that order.", "The remaining notes are on the crystal's structure and ground state.", "r²SCAN can give a metal moments that are too large, or that the real one lacks, and can choose the wrong order."], "caution": "The crystal's structure or ground state is in some doubt; see the notes after the results.", "structure": {"cell": {"a": 9.364, "b": 3.368, "c": 11.471, "beta": 113.8}, "sites": [["Sc", "2e", 0.0667, 0.25, 0.3883], ["Sc", "2e", 0.2529, 0.25, 0.7757], ["Sc", "2e", 0.4148, 0.25, 0.0694], ["Sc", "2e", 0.4358, 0.25, 0.5776], ["Sc", "2e", 0.7616, 0.25, 0.7544], ["Sc", "2e", 0.9155, 0.25, 0.0923], ["C", "2e", 0.0019, 0.25, 0.755], ["C", "2e", 0.3803, 0.25, 0.3701], ["C", "2e", 0.6643, 0.25, 0.0776], ["S", "2e", 0.7956, 0.25, 0.4175]], "relaxed_in": "r²SCAN", "starting_structure": "a calculated one from the Alexandria database"}, "values": {"plasma_frequency_eV": 1.48, "rms_fermi_velocity_1e5_m_per_s": 2.12, "resistivity_times_mean_free_path_1e-16_ohm_m2": 52.1, "lowest_plasma_frequency_eV": 0.69, "highest_plasma_frequency_eV": 2.25, "resistivity_times_mean_free_path_along_best_axis_1e-16_ohm_m2": 25.0, "resistivity_times_mean_free_path_along_worst_axis_1e-16_ohm_m2": 163, "spin_polarisation_of_current_percent": 22}, "ground_state": {"method": "r²SCAN", "program": "dft", "energy_above_hull_meV_per_atom": 71, "magnetic_order": "ferromagnetic", "kind_of_order_is_decided_in_this_method": false}, "notes_on_the_results": {"notes": ["The plasma frequency is 2.25 eV along b, 1.03 at 16° from [101] and 0.69 at 3° from [10−1], with a root mean square of 1.48.", "The resistivity times λ is 25.0 × 10⁻¹⁶ Ω m² along b, 86.7 at 15° from the normal to the bc plane and 163 at 15° from c, with a harmonic mean of 52.1.", "The mean plasma frequency is 1.16 eV for the majority spin and 0.93 eV for the minority spin, which add in squares. In these sums the two spins have 0.13 and 0.18 states per eV and atom, with root-mean-square velocities of 2.52 and 1.76 × 10⁵ m/s. With one relaxation time, the current's spin polarisation is 22%, in favour of the majority spin.", "The remaining notes are on the crystal's structure and ground state.", "The magnetic order is undecided, since a rougher run with opposed spins, which are slight within the atomic spheres, ended near or below parallel spins and wasn't followed up."]}, "run_times": {"this_property": ["r²SCAN single point with band energies, 5 runs (20 atoms, 300 k-points, spin-polarised): from 61 s (bands at 70 k-points) to 2.6 min (bands at 476 k-points) on 16 vCPUs, summing to 8.6 min.", "BoltzTraP2, band interpolation and Boltzmann transport, 3 runs (20 atoms): from 4 s (13 bands, 70 irreducible k-points) to 5 s (13 bands, 476 irreducible k-points) on 4 vCPUs (AMD EPYC), summing to 13 s.", "Together these used 2.3 vCPU-hours."]}}